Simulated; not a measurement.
{"formula": "K2TlCdCl5", "space_group": "Immm", "property": "spin–orbit splittings at the band edges", "method": {"name": "r²SCAN with spin–orbit coupling", "program": "dft", "known_error": "In our tests on 11 semiconductors with no atom heavier than tellurium, r²SCAN's split-off energies were typically 5% under the measured ones (in Carrier and Wei, arXiv:cond-mat/0403409), while its gaps are usually too narrow, and its spin splittings have had only one test against measurement (Sakano et al., arXiv:1205.3005)."}, "notes": ["The bands, and so the gap, were made self-consistent with spin–orbit coupling, with no atom moved.", "The crystal has an inversion, which with time reversal keeps every level twofold, so no band's spins are split.", "The ground state's gap with the coupling is from another run, whose band edges were sought in another way.", "Coordinates of k are in the reciprocal axes of the conventional cell.", "The remaining notes are on the crystal's structure and ground state.", "Without spin–orbit coupling, the gap in r²SCAN+rVV10 of a halide of Tl or Pb is typically about 10% too narrow.", "With spin–orbit coupling a gap in r²SCAN+rVV10 is usually too narrow, so it needn't be nearer the real one than the gap without."], "structure": {"cell": {"a": 5.004, "b": 7.23, "c": 14.8}, "sites": [["K", "4i", 0, 0, 0.2948], ["Tl", "2b", 0, 0.5, 0.5], ["Cd", "2d", 0.5, 0, 0.5], ["Cl", "2c", 0.5, 0.5, 0], ["Cl", "8l", 0, 0.2477, 0.1278]], "relaxed_in": "r²SCAN+rVV10", "starting_structure": "a calculated one from the Alexandria database"}, "values": {"r²SCAN_gap_without_the_coupling_eV": 4.42, "r²SCAN_gap_with_the_coupling_eV": 4.01, "valence_top_at": "near k = (0.01, 0, 0.94)", "conduction_bottom_at": "zone-boundary point k = (0, 0.5, 0.5)", "valence_spin_splitting_meV": 0, "valence_spin_splitting_coefficient_α_eV_Å": 0, "conduction_spin_splitting_meV": 0, "conduction_spin_splitting_coefficient_α_eV_Å": 0}, "ground_state": {"method": "r²SCAN+rVV10", "program": "dft", "energy_above_hull_meV_per_atom": 57, "magnetic_order": "none"}, "notes_on_the_results": {"notes": ["Without the coupling, neither edge is a threefold level that lies clear of the other bands, so no split-off energy is given."]}, "run_times": {"this_property": ["r²SCAN single point, 2 runs (9 atoms): 13 s (48 k-points) and 21 s (135 k-points) on 4 vCPUs (Intel Xeon).", "r²SCAN single point with band energies, 3 runs (9 atoms, 48 k-points): from 4 s (bands at 12 k-points) to 23 s (bands at 44 k-points) on 4 vCPUs, summing to 41 s.", "r²SCAN+SOC single point with band energies (9 atoms, 48 k-points, with a search for the band edges over many further k-points): 14 s on 16 vCPUs (Intel Xeon).", "Together these used 8.7 vCPU-minutes."]}}